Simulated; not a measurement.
{"formula": "Ca3TeO6", "space_group": "R-3", "property": "band gap", "method": {"name": "HSE06, without phonons or spin–orbit coupling, but for the values that name the coupling", "program": "dft"}, "notes": ["The change that spin–orbit coupling makes to the gap is from HSE06 made self-consistent with it.", "Coordinates of k are in the reciprocal axes of the conventional cell."], "values": {"band_gap_eV": 4.96, "gap_type": "indirect", "valence_top_at": "zone-boundary point k = (0.5, 0.5, 0)", "conduction_bottom_at": "Γ", "least_direct_gap_eV": 5.26, "least_direct_gap_at": "Γ", "band_gap_with_spin_orbit_eV": 4.96, "least_direct_gap_with_spin_orbit_eV": 5.27}, "structure": {"cell": {"a": 9.392, "c": 11.05}, "sites": [["Ca", "18f", 0.0389, 0.2684, 0.2085], ["Te", "3a", 0, 0, 0], ["Te", "3b", 0, 0, 0.5], ["O", "18f", 0.0262, 0.1767, 0.8955], ["O", "18f", 0.0287, 0.1863, 0.4047]], "relaxed_in": "r²SCAN", "starting_structure": "a calculated one from the Open Quantum Materials Database"}, "ground_state": {"method": "r²SCAN", "program": "dft", "energy_above_hull_meV_per_atom": 0, "band_gap_eV": 3.83, "band_gap_with_spin_orbit_eV": 3.84, "magnetic_order": "none"}, "notes_on_the_results": {"on_the_method": {"known_error": "In our tests on crystals other than halides to which it gave 4 to 6 eV, HSE06 missed 14 measured band gaps by 0.4 eV on average, nearly always too narrow, and 28 edges of absorption by as much, either way."}}, "run_times": {"this_property": ["HSE06 single point with band energies, 2 runs (20 atoms, 3×3×3 k-mesh): 22 s (bands at 3 k-points) and 22 s (bands at 1 k-point) on 16 vCPUs (AMD EPYC).", "HSE06+SOC single point with band energies (20 atoms, 3×3×3 k-mesh, bands at 1 k-point): 1.9 min on 32 vCPUs (AMD EPYC).", "Together these used 73 vCPU-minutes."]}}